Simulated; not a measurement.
{"formula": "LaInS3", "space_group": "Pnma", "property": "doping limits", "method": {"name": "r²SCAN supercells of the charged native defects, at one k-point, corrected for their size, and set against HSE06's band edges", "program": "VASP 6.6.1, with our DFT code for the band edges and the permittivity, and pydefect 0.10.1 for the correction", "known_error": "Where two crystals' limits differed by 0.75 eV or more, the one with the lower value had reached the higher measured carrier density in 26 of 26 p-type pairs, mostly against three oxides, and 36 of 47 n-type ones, and in wide gaps the limits can be too hopeful by 0.7 eV or more."}, "notes": ["The limits are from vacancies of La, In and S; interstitial La, In and S; the antisites S on La, S on In, La on S, In on S and In on La. Net charges are in brackets, with any spin. With its electrons paired, each is taken at its usual charges, or, if it has none, at growing charges of both signs, up to one that is too great for it, and beyond 4 only as far as its ions' full charges lead. Unpaired electrons are tried where one of those states has a level for them. A listed state needn't be the defect's stable one anywhere in the gap, and at a high charge may include carriers that the host traps beside it. The supercell has 80 atoms, and its images lie 11.4 Å apart. There, at one mean-value k-point, away from Γ, VASP relaxed 116 defect structures with PBEsol, and then, with r²SCAN, each defect's best at each charge that it held. A relaxation stops, often at its first step in the second functional, once it is predicted to gain under 4 meV more in the first or 8 meV in the second, and that gain is counted. One that runs out of steps may have up to 50 meV left. The size correction (after Kumagai and Oba) uses a static permittivity of 24 to 25 by axis.", "A limit is the Fermi level at which the first of these native defects costs nothing, and says nothing of whether a dopant dissolves or is shallow.", "The remaining notes are on the crystal's structure and ground state.", "The gap in r²SCAN is typically 20 to 30% too narrow, by our tests."], "values": {"host_band_gap_eV": 1.79, "p_type_limit_above_valence_band_eV": 0.29, "n_type_limit_below_conduction_band_eV": 0.08, "growth_for_these_limits": "the best for each doping"}, "structure": {"cell": {"a": 8.061, "b": 4.034, "c": 13.656}, "sites": [["La", "4c", 0.0942, 0.25, 0.1692], ["In", "4c", 0.3387, 0.25, 0.9414], ["S", "4c", 0.1824, 0.25, 0.783], ["S", "4c", 0.3491, 0.25, 0.5118], ["S", "4c", 0.4756, 0.25, 0.1151]], "relaxed_in": "r²SCAN", "starting_structure": "a calculated one from the Open Quantum Materials Database"}, "ground_state": {"method": "r²SCAN", "program": "our DFT code", "energy_above_hull_meV_per_atom": 20, "magnetic_order": "none"}, "notes_on_the_results": {"notes": ["Aligned by the mean electrostatic potential, HSE06's valence-band top lies 0.33 eV below r²SCAN's, and its conduction-band bottom 0.12 eV above r²SCAN's, whose gap is 1.34 eV with the supercell's settings. The chemical potentials are bounded by the crystal's competing phases, calculated in our DFT code with r²SCAN at 0 K. Any lower form of its own formula is ignored. These energies put the crystal 20 meV per atom above its competing phases of other formulas, which is within the functional's error, so it is taken as level with them, which narrows the chemical potentials' range or fixes them.", "p-type limit: 0.29 eV, counted from the valence-band top into the gap. With the Fermi level there, the S vacancy (2+) costs nothing. By HSE06's edges that is too near the edge to tell whether p-type doping is hindered. This is with chemical potentials, counted from the elements at 0 K, of −5.99 eV for La, −1.59 eV for In and −0.23 eV for S, in equilibrium with solid La₃In₅S₁₂ from Alexandria, solid La₃InS₆ from the Materials Project and solid LaS₂ from the Materials Project. The limit depends on how stable solid La₃In₅S₁₂ really is, for which only a predicted structure was used.", "In that growth, with the Fermi level at the valence-band top, the formation energies, in the order in which the donors would pin it, are −0.58 eV for the S vacancy (2+), 1.50 eV for La on S (5+), 1.01 eV for interstitial In (3+), 1.03 eV for In on S (3+), 2.13 eV for La on S (4+, spin 1/2), 1.76 eV for La on S (3+), 1.97 eV for interstitial La (3+), 2.12 eV for In on S (2+, spin 1/2), 2.16 eV for interstitial In (2+, spin 1/2), 1.16 eV for the S vacancy (+, spin 1/2), 1.63 eV for S on In (+), 3.56 eV for interstitial La (2+, spin 1/2), 1.96 eV for S on La (+), 5.17 eV for La on S (2+, spin 1/2), 3.23 eV for interstitial In (+), 3.57 eV for In on S (+, spin 1) and 6.68 eV for La on S (+). Where a defect costs more at a greater charge, by these energies it never takes that charge with the Fermi level in the gap. Around the S vacancy (2+), its 2 nearest In (at first 2.70 Å away) move about 0.3 Å outwards, its 3 nearest La (at first 2.98 to 3.17 Å away) move about 0.2 Å outwards, and its 2 nearest S (at first 3.18 Å away) move about 0.35 Å inwards.", "n-type limit: 0.08 eV, counted from the conduction-band bottom into the gap. With the Fermi level there, the La vacancy (3−) costs nothing. By HSE06's edges that is too near the edge to tell whether n-type doping is hindered. This is with chemical potentials, counted from the elements at 0 K, of −4.75 eV for La, −0.35 eV for In and −1.06 eV for S, in equilibrium with solid La₃In₅S₁₂ from Alexandria, solid La₃InS₆ from the Materials Project and solid InS from the Materials Project. The limit depends on how stable solid La₃In₅S₁₂ really is, for which only a predicted structure was used.", "In that growth, with the Fermi level at the conduction-band bottom, the formation energies, in the order in which the acceptors would pin it, are −0.24 eV for the La vacancy (3−), −0.08 eV for In on La (2−), 0.43 eV for the In vacancy (3−), 1.85 eV for S on La (3−), 1.28 eV for the La vacancy (2−, spin 1/2), 3.28 eV for S on La (5−), 0.71 eV for In on La (−, spin 1/2), 1.55 eV for the S vacancy (2−), 1.75 eV for the In vacancy (2−, spin 1/2), 3.51 eV for In on S (3−), 2.58 eV for S on La (2−, spin 1/2), 1.55 eV for the S vacancy (−, spin 1/2), 3.17 eV for In on S (2−, spin 1/2), 3.54 eV for interstitial S (2−), 7.15 eV for La on S (3−), 2.71 eV for In on S (−), 3.38 eV for S on La (−) and 6.51 eV for La on S (−). Where a defect costs more at a greater charge, by these energies it never takes that charge with the Fermi level in the gap. Around the La vacancy (3−), its 9 nearest S (at first 2.98 to 3.17 Å away) move about 0.1 Å outwards.", "S on La (3+), S on La (2+), S on In (3+), S on In (2+), In on S (5+) and In on S (4+) are left out, since each doesn't hold that charge here, and takes electrons from the valence band or from distant atoms. Interstitial S (−), S on La (4−) and La on S (2−) are left out, since each doesn't hold that charge here, and gives electrons to the conduction band or to distant atoms. Whether a defect holds a charge was tested only in PBEsol or r²SCAN, so a state that is left out might be held with the Fermi level between r²SCAN's band edge and HSE06's. Both limits lie beyond r²SCAN's own band edges, so such a state could pin the Fermi level sooner. A hole or an electron in a wide orbital that is made of a band's own states is taken to move with that band's edge from r²SCAN to HSE06. The formation energies above include that change, which is 0.33 eV for La on S (4+, spin 1/2), 0.33 eV for the La vacancy (2−, spin 1/2) and 0.33 eV for the In vacancy (2−, spin 1/2)."]}, "run_times": {"this_property": ["Our DFT code, r²SCAN single point (20 atoms, 24 k-points): 8 s on 4 vCPUs (AMD EPYC 9R45).", "Our DFT code, HSE06 single point with band energies (20 atoms, 32 k-points, bands at 2 k-points): 3.7 min on 32 vCPUs (Intel Xeon).", "Our DFT code, r²SCAN single point with band energies (20 atoms, 48 k-points, bands at 4 k-points): 32 s on 4 vCPUs (Intel Xeon Platinum 8488C).", "Our DFT code, r²SCAN DFPT Γ-point phonons, permittivity and Born charges with their ground state (20 atoms, 36 k-points, further k-points of its own for the field's response): 98 s on 16 vCPUs (AMD EPYC).", "pydefect, finite-size charge corrections, 153 runs: 2 to 3 s each on 4 vCPUs, summing to 5.6 min.", "Its runs, timed or not, include those on the perfect crystal, and any on an element, but not those behind its hull of competing phases."]}}